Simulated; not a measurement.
{"molecule": "TiCl3(OH)", "what": "How trichloro(hydroxo)titanium ionises, takes up an electron and breaks into ions, in the gas", "formula": "HCl3OTi", "ligands": {"OH": "hydroxo"}, "about": "Each species is calculated as one molecule in vacuum, in its lowest form found. Molecules are chosen to fill series, and some have never been made.", "series": ["The ions of MCl3(OH), in the gas", "The ions of TiCl3X, in the gas", "The ions of TiClₙ(OH), in the gas", "The ions of TiCl₄₋ₙ(OH)ₙ, in the gas", "Ions by the loss of Cl from MCl3(OH), in the gas", "Ions by the loss of Cl from TiCl3X, in the gas", "Ions by the loss of Cl from TiClₙ(OH), in the gas", "Ions by the loss of Cl from TiCl₄₋ₙ(OH)ₙ, in the gas", "Ions by the loss of OH from MCl3(OH), in the gas", "Ions by the loss of X from TiCl3X, in the gas", "Ions by the loss of OH from TiClₙ(OH), in the gas", "Ions by the loss of OH from TiCl₄₋ₙ(OH)ₙ, in the gas"], "method": {"program": "PySCF 2.15.1, with density fitting. Our own code converges most of its orbitals, by direct minimisation, moves the atoms, and does some of its sums in a faster order.", "structures": "Relaxed in ωB97X-D3(BJ) and def2-TZVP (def2-SVP on C and H past 12 atoms), with core potentials beyond Kr, and with diffuse s and p functions for an anion. Differences of its forces gave the harmonic vibrations. Hirshfeld's charges and spins rest on spherical, spin-restricted Hartree–Fock atoms in their ground configurations, with fractional fillings.", "search": "A neutral's shapes, conformers and spins were searched with the learned potential OrbMol-v2, and then with DFT. Each ion was relaxed in its likely spins, first in def2-SVP, from the neutral's structure, from forms that the potential proposed and, with up to 8 atoms, from stretched and bent ones. It's the lowest form that any start reached, even if its bonds changed. Other isomers weren't searched for, and may lie lower.", "energies": "Differences of single points on those structures, with all electrons and scalar relativity (X2C), in x2c-TZVPPall with diffuse s, p and d functions (on H, x2c-TZVPall with a diffuse s). Each electronic state is the lowest found in ωB97X-D3(BJ), and the other methods start from it. Open shells are unrestricted, and so is a singlet where that was found to lower it. The main method is ωB97M-V, whose VV10 term is added after convergence, and B2GP-PLYP is a double hybrid. Each species has the spin that is lowest in ωB97M-V, unless all three other functionals put another lower. PBE0, and r²SCAN more so, tend to spread a hole or an extra electron too widely, which makes such ions too stable. An anion counts only if it holds its electron, in ωB97M-V and at its own structure, since the energy of one that doesn't depends on the basis.", "CCSD(T)": "On BHandHLYP's determinant of the same state, in x2c-QZVPPall with diffuse s to f functions (on H, x2c-TZVPPall with diffuse s and p). The empty orbitals are cut to the natural ones with fillings over about 10⁻⁴, and MP2 adds the rest. The valence is correlated, with the outer core of groups 1 to 12 and the filled d shell of groups 13 and 14. It isn't extrapolated to a complete basis.", "shared_terms": "Every method's value includes the same spin–orbit shift, from two-component X2C with Boettger's screening, in a split-valence basis, with 30% exact and 70% non-collinear Slater exchange, whose spin part is scaled where a transition metal's spin would otherwise change. In tests that scaling itself lowered a state by up to 0.14 eV (2% of an ionisation energy), and which states had it isn't recorded. The shift can also miss much of a degenerate level's lowering, which matters most in small radicals of heavy metals. Adiabatic values and thresholds are for 0 K, with the same unscaled zero-point energies. Vertical ones have none. An affinity is positive where the anion lies below the neutral.", "neutrals_whose_search_was_refined_in_PBE0-D3(BJ)_in_dft": ["TiCl3(OH)", "TiCl2(OH)", "TiCl3", "OH"]}, "checks_against_measurements": ["On 24 measured vertical ionisation energies of transition metals' compounds (d⁰ and d¹⁰ halides and oxides, metallocenes and two carbonyls), ωB97M-V is off by a mean of 0.22 eV (2.3%), which passes the limit of 5% that was set beforehand, as do its trends. It had no case like this one, so this counts as unchecked.", "On 23 measured adiabatic ionisation energies of transition metals' compounds (small oxides, carbonyls, Cp compounds and three monofluorides), ωB97M-V is off by a mean of 0.22 eV (2.9%), which passes the limit of 5% that was set beforehand, as do its trends. It had no case like this one, so this counts as unchecked.", "On 36 measured adiabatic electron affinities of transition metals' compounds (mostly oxides and carbonyls, with only two halides), ωB97M-V is off by a mean of 0.20 eV (9.8%), which passes the limit of 12% that was set beforehand, as do its trends. It had no case like this one, so this counts as unchecked.", "On 14 measured vertical detachment energies (two thirds of them of metal halides' closed-shell anions), ωB97M-V is off by a mean of 0.13 eV (2.7%), but that is too few to judge. It gave no value for 1 more. Its mean signed error is -2.0%, and its largest is 0.22 eV. Its differences between related molecules are 17% off, and 5 of the 5 that are clearly not zero have the right sign. The other methods' mean errors are PBE0-D3(BJ) 11.1% on 14, r²SCAN-D4 15.0% on 14, B2GP-PLYP-D3(BJ) 5.4% on 14, CCSD(T) 1.2% on 14.", "On 16 measured thresholds of dissociative ionisation (of halomethanes, three hydrides and three carbonyls), ωB97M-V is off by a mean of 0.25 eV (2.1%), which passes the limit of 3% that was set beforehand, as do its trends. It had no case like this one, so this counts as unchecked.", "Vertical affinities and the other thresholds have no check of their own."], "check_of_the_search": "120 of these molecules, of up to 25 atoms, were drawn at random and calculated again from other starts, with twice the search. Of 63 main-group ones, 59 kept their ionisation energies and adiabatic affinity within 0.05 eV (about 0.5% of an ionisation energy), and in 1 a value changed by over 0.2 eV or only one search found the ion. Of 57 with a transition metal, 54 kept their ionisation energies and adiabatic affinity within 0.05 eV (about 0.5% of an ionisation energy), and in none a value changed by over 0.2 eV or only one search found the ion.", "check_in_a_second_code": "Psi4 1.11 repeated ωB97M-V's single points for 56 small molecules drawn at random, from its own first guess and with no search for the electronic state. Of 99 adiabatic ionisation energies and affinities, 88 agree within 0.02 eV (about 0.2% of an ionisation energy, or 1% of an affinity), and 9 differ by over 0.1 eV. In 8 of those Psi4's total energies are the higher, as they would be if it stopped in a higher state. The median difference is 0.3 meV. ", "doubts": ["Some of these results are doubtful; see the notes after them."], "ionisation": {"vertical_ionisation_energy": {"eV": {"ωB97M-V": 11.54, "PBE0-D3(BJ)": 11.17, "r²SCAN-D4": 10.96, "B2GP-PLYP-D3(BJ)": 11.43, "CCSD(T)": 11.54}, "agreement": "They agree on its sign, and span 0.58 eV (5% of ωB97M-V's).", "of_which_eV": {"spin–orbit": -0.01}}, "adiabatic_ionisation_energy": {"eV": {"ωB97M-V": 10.94, "PBE0-D3(BJ)": 10.78, "r²SCAN-D4": 10.76, "B2GP-PLYP-D3(BJ)": 10.92, "CCSD(T)": 11.03}, "agreement": "They agree on its sign, and span 0.27 eV (2% of ωB97M-V's).", "of_which_eV": {"zero-point": 0.0, "spin–orbit": 0.0}}, "the_ion's_relaxation_from_the_neutral's_structure_in_ωB97M-V_eV": -0.61, "the_orbital_that_is_emptied_in_ωB97M-V": {"percent_on": {"Cl 3p": 100}, "rms_radius_Å": 2.3, "without_that_electron_it_is_a": "doublet"}}, "attachment": {"vertical_electron_affinity": {"eV": {"ωB97M-V": 1.89, "PBE0-D3(BJ)": 1.71, "r²SCAN-D4": 1.31, "B2GP-PLYP-D3(BJ)": 1.55, "CCSD(T)": 1.66}, "agreement": "They agree on its sign, and span 0.58 eV (31% of ωB97M-V's).", "of_which_eV": {"spin–orbit": 0.0}}, "adiabatic_electron_affinity": {"eV": {"ωB97M-V": 2.57, "PBE0-D3(BJ)": 2.32, "r²SCAN-D4": 1.95, "B2GP-PLYP-D3(BJ)": 2.2, "CCSD(T)": 2.26}, "agreement": "They agree on its sign, and span 0.62 eV (24% of ωB97M-V's).", "of_which_eV": {"zero-point": 0.02, "spin–orbit": 0.0}}, "anion's_vertical_detachment_energy": {"eV": {"ωB97M-V": 3.15, "PBE0-D3(BJ)": 2.89, "r²SCAN-D4": 2.4, "B2GP-PLYP-D3(BJ)": 2.72, "CCSD(T)": 2.83}, "agreement": "They agree on its sign, and span 0.75 eV (24% of ωB97M-V's).", "of_which_eV": {"spin–orbit": 0.0}}, "the_ion's_relaxation_from_the_neutral's_structure_in_ωB97M-V_eV": -0.66, "the_extra_electron's_orbital_in_the_relaxed_anion_in_ωB97M-V": {"percent_on": {"Ti 3d": 74, "Cl 3p": 16, "beyond the free atoms' filled and partly filled shells": 9}, "rms_radius_Å": 1.3, "without_that_electron_it_is_a": "singlet"}}, "breaking": {"a_threshold_is": "The least energy that an electron has to bring, for two parts at rest in their lowest forms. An ion can appear later than that, since no barrier or rate of breaking is calculated, and attachment happens only at the molecule's resonances, which aren't calculated either. A negative threshold means that the step gives out energy. To break a bond into neutrals or an ion pair, an electron usually has to excite the molecule first, which can take several eV more than the energy given. Only the breaks that are listed were calculated, and another, such as one within a ligand or the loss of H2 or HX, may need less.", "breaks": [{"parts": [{"species": "TiCl2(OH)", "name": "dichloro(hydroxo)titanium", "spins": {"TiCl2(OH)": "doublet", "TiCl2(OH)⁺": "singlet", "TiCl2(OH)⁻": "triplet"}, "in_ωB97M-V_eV": {"adiabatic ionisation energy": 8.68, "adiabatic electron affinity": 1.45}}, {"species": "Cl", "name": "chlorine atom", "spins": {"Cl": "doublet", "Cl⁺": "triplet", "Cl⁻": "singlet"}, "in_ωB97M-V_eV": {"adiabatic ionisation energy": 12.99, "adiabatic electron affinity": 3.59}}], "thresholds": [{"bond dissociation energy at 0 K": "TiCl3(OH) → TiCl2(OH) + Cl", "eV": {"ωB97M-V": 3.71, "PBE0-D3(BJ)": 3.87, "r²SCAN-D4": 4.23, "B2GP-PLYP-D3(BJ)": 4.02, "CCSD(T)": 3.99}, "agreement": "They agree on its sign, and span 0.52 eV (14% of ωB97M-V's).", "of_which_eV": {"zero-point": -0.05, "spin–orbit": -0.04}}, {"dissociative ionisation": "e⁻ + TiCl3(OH) → TiCl2(OH)⁺ + Cl + 2 e⁻", "eV": {"ωB97M-V": 12.39, "PBE0-D3(BJ)": 12.37, "r²SCAN-D4": 12.44, "B2GP-PLYP-D3(BJ)": 12.38, "CCSD(T)": 12.43}, "agreement": "They agree on its sign, and span 0.07 eV (1% of ωB97M-V's).", "of_which_eV": {"zero-point": -0.03, "spin–orbit": -0.04}, "dissociation_energy_of_TiCl3(OH)⁺_into_these_in_ωB97M-V_eV": 1.44}, {"dissociative ionisation": "e⁻ + TiCl3(OH) → TiCl2(OH) + Cl⁺ + 2 e⁻", "eV": {"ωB97M-V": 16.69, "PBE0-D3(BJ)": 16.85, "r²SCAN-D4": 17.26, "B2GP-PLYP-D3(BJ)": 16.91, "CCSD(T)": 16.89}, "agreement": "They agree on its sign, and span 0.57 eV (3% of ωB97M-V's).", "of_which_eV": {"zero-point": -0.05, "spin–orbit": -0.01}, "dissociation_energy_of_TiCl3(OH)⁺_into_these_in_ωB97M-V_eV": 5.75}, {"dissociative attachment": "e⁻ + TiCl3(OH) → TiCl2(OH)⁻ + Cl", "eV": {"ωB97M-V": 2.26, "PBE0-D3(BJ)": 2.52, "r²SCAN-D4": 3.03, "B2GP-PLYP-D3(BJ)": 2.7, "CCSD(T)": 2.71}, "agreement": "They agree on its sign, and span 0.77 eV (34% of ωB97M-V's).", "of_which_eV": {"zero-point": -0.1, "spin–orbit": -0.04}, "dissociation_energy_of_TiCl3(OH)⁻_into_these_in_ωB97M-V_eV": 4.83}, {"dissociative attachment": "e⁻ + TiCl3(OH) → TiCl2(OH) + Cl⁻", "eV": {"ωB97M-V": 0.12, "PBE0-D3(BJ)": 0.35, "r²SCAN-D4": 0.66, "B2GP-PLYP-D3(BJ)": 0.51, "CCSD(T)": 0.47}, "agreement": "They agree on its sign, and span 0.54 eV (450% of ωB97M-V's).", "of_which_eV": {"zero-point": -0.05, "spin–orbit": 0.0}, "dissociation_energy_of_TiCl3(OH)⁻_into_these_in_ωB97M-V_eV": 2.69}, {"ion pair": "e⁻ + TiCl3(OH) → TiCl2(OH)⁺ + Cl⁻ + e⁻", "eV": {"ωB97M-V": 8.8, "PBE0-D3(BJ)": 8.85, "r²SCAN-D4": 8.87, "B2GP-PLYP-D3(BJ)": 8.87, "CCSD(T)": 8.91}, "agreement": "They agree on its sign, and span 0.11 eV (1% of ωB97M-V's).", "of_which_eV": {"zero-point": -0.03, "spin–orbit": 0.0}}]}, {"parts": [{"species": "TiCl3", "name": "titanium trichloride", "spins": {"TiCl3": "doublet", "TiCl3⁺": "singlet", "TiCl3⁻": "triplet"}, "in_ωB97M-V_eV": {"adiabatic ionisation energy": 9.18, "adiabatic electron affinity": 2.18}}, {"species": "OH", "name": "hydroxyl radical", "spins": {"OH": "doublet", "OH⁺": "triplet", "OH⁻": "singlet"}, "in_ωB97M-V_eV": {"adiabatic ionisation energy": 12.98, "adiabatic electron affinity": 1.7}}], "thresholds": [{"bond dissociation energy at 0 K": "TiCl3(OH) → TiCl3 + OH", "eV": {"ωB97M-V": 4.19, "PBE0-D3(BJ)": 4.25, "r²SCAN-D4": 4.57, "B2GP-PLYP-D3(BJ)": 4.51, "CCSD(T)": 4.54}, "agreement": "They agree on its sign, and span 0.38 eV (9% of ωB97M-V's).", "of_which_eV": {"zero-point": -0.12, "spin–orbit": 0.0}}, {"dissociative ionisation": "e⁻ + TiCl3(OH) → TiCl3⁺ + OH + 2 e⁻", "eV": {"ωB97M-V": 13.36, "PBE0-D3(BJ)": 13.23, "r²SCAN-D4": 13.24, "B2GP-PLYP-D3(BJ)": 13.27, "CCSD(T)": 13.4}, "agreement": "They agree on its sign, and span 0.17 eV (1% of ωB97M-V's).", "of_which_eV": {"zero-point": -0.1, "spin–orbit": 0.0}, "dissociation_energy_of_TiCl3(OH)⁺_into_these_in_ωB97M-V_eV": 2.42}, {"dissociative ionisation": "e⁻ + TiCl3(OH) → TiCl3 + OH⁺ + 2 e⁻", "eV": {"ωB97M-V": 17.16, "PBE0-D3(BJ)": 17.21, "r²SCAN-D4": 17.57, "B2GP-PLYP-D3(BJ)": 17.44, "CCSD(T)": 17.46}, "agreement": "They agree on its sign, and span 0.41 eV (2% of ωB97M-V's).", "of_which_eV": {"zero-point": -0.16, "spin–orbit": 0.0}, "dissociation_energy_of_TiCl3(OH)⁺_into_these_in_ωB97M-V_eV": 6.22}, {"dissociative attachment": "e⁻ + TiCl3(OH) → TiCl3⁻ + OH", "eV": {"ωB97M-V": 2.01, "PBE0-D3(BJ)": 2.22, "r²SCAN-D4": 2.74, "B2GP-PLYP-D3(BJ)": 2.51, "CCSD(T)": 2.58}, "agreement": "They agree on its sign, and span 0.73 eV (36% of ωB97M-V's).", "of_which_eV": {"zero-point": -0.15, "spin–orbit": 0.0}, "dissociation_energy_of_TiCl3(OH)⁻_into_these_in_ωB97M-V_eV": 4.58}, {"dissociative attachment": "e⁻ + TiCl3(OH) → TiCl3 + OH⁻", "eV": {"ωB97M-V": 2.48, "PBE0-D3(BJ)": 2.67, "r²SCAN-D4": 2.96, "B2GP-PLYP-D3(BJ)": 2.77, "CCSD(T)": 2.76}, "agreement": "They agree on its sign, and span 0.48 eV (19% of ωB97M-V's).", "of_which_eV": {"zero-point": -0.12, "spin–orbit": 0.0}, "dissociation_energy_of_TiCl3(OH)⁻_into_these_in_ωB97M-V_eV": 5.05}, {"ion pair": "e⁻ + TiCl3(OH) → TiCl3⁺ + OH⁻ + e⁻", "eV": {"ωB97M-V": 11.66, "PBE0-D3(BJ)": 11.65, "r²SCAN-D4": 11.63, "B2GP-PLYP-D3(BJ)": 11.53, "CCSD(T)": 11.62}, "agreement": "They agree on its sign, and span 0.13 eV (1% of ωB97M-V's).", "of_which_eV": {"zero-point": -0.1, "spin–orbit": 0.0}}]}], "notes": ["In ωB97M-V the lowest dissociative ionisation here is e⁻ + TiCl3(OH) → TiCl2(OH)⁺ + Cl + 2 e⁻, at 12.39 eV. It's the lowest in the other methods too.", "In ωB97M-V the lowest dissociative attachment here is e⁻ + TiCl3(OH) → TiCl2(OH) + Cl⁻, at 0.12 eV. It's the lowest in the other methods too."]}, "structures": [{"species": "TiCl3(OH)", "spin": "singlet", "in_ωB97X-D3(BJ)": {"parts": [{"part": "Ti", "count": 1, "Hirshfeld_charge_e": 0.5}, {"part": "Cl", "count": 3, "distances_Å": {"Ti–Cl": 2.175}, "Hirshfeld_charge_e": -0.14}, {"part": "OH", "count": 1, "distances_Å": {"Ti–O": 1.746}, "Hirshfeld_charge_e": -0.09}], "angles_degrees": {"Cl–Ti–Cl": [109, 110], "Cl–Ti–O": [109, 110]}, "zero_point_energy_eV": 0.459, "harmonic_wavenumbers_cm⁻¹": "102 119 122 144 180 211 296 425 507 522 840 3930", "atoms_Å": "Ti 0.000 0.000 0.000; Cl 0.354 -1.467 -1.566; Cl -0.036 2.008 -0.837; Cl -1.900 -0.455 0.957; O 1.278 -0.119 1.185; H 1.724 -0.727 1.778"}}, {"species": "TiCl3(OH)⁺", "spin": "doublet", "⟨S²⟩_in_ωB97M-V": 0.76, "starts_relaxed": {"by the learned potential": 24, "by DFT": 8}, "in_ωB97X-D3(BJ)": {"parts": [{"part": "Ti", "count": 1, "Hirshfeld_charge_e": 0.67, "Hirshfeld_spin": -0.02}, {"part": "Cl", "count": 2, "distances_Å": {"Ti–Cl": 2.256}, "Hirshfeld_charge_e": 0.15, "Hirshfeld_spin": 0.5}, {"part": "Cl", "count": 1, "distances_Å": {"Ti–Cl": 2.113}, "Hirshfeld_charge_e": 0.02, "Hirshfeld_spin": 0.01}, {"part": "OH", "count": 1, "distances_Å": {"Ti–O": 1.703}, "Hirshfeld_charge_e": 0.02, "Hirshfeld_spin": 0.0}], "angles_degrees": {"Cl–Ti–Cl": [72, 116], "Cl–Ti–O": [115]}, "zero_point_energy_eV": 0.463, "harmonic_wavenumbers_cm⁻¹": "82 112 119 163 204 299 323 416 426 570 930 3829", "atoms_Å": "Ti 0.000 0.000 0.000; Cl -0.987 -1.341 -1.523; Cl -0.233 2.079 -0.298; Cl -1.719 -1.055 1.011; O 1.551 -0.491 0.503; H 2.479 -0.495 0.773"}}, {"species": "TiCl3(OH)⁻", "spin": "doublet", "⟨S²⟩_in_ωB97M-V": 0.75, "starts_relaxed": {"by the learned potential": 24, "by DFT": 9}, "in_ωB97X-D3(BJ)": {"parts": [{"part": "Ti", "count": 1, "Hirshfeld_charge_e": 0.31, "Hirshfeld_spin": 0.9}, {"part": "Cl", "count": 2, "distances_Å": {"Ti–Cl": 2.321}, "Hirshfeld_charge_e": -0.36, "Hirshfeld_spin": 0.04}, {"part": "Cl", "count": 1, "distances_Å": {"Ti–Cl": 2.304}, "Hirshfeld_charge_e": -0.33, "Hirshfeld_spin": 0.02}, {"part": "OH", "count": 1, "distances_Å": {"Ti–O": 1.84}, "Hirshfeld_charge_e": -0.25, "Hirshfeld_spin": 0.01}], "angles_degrees": {"Cl–Ti–Cl": [108, 109, 110], "Cl–Ti–O": [106, 118]}, "zero_point_energy_eV": 0.438, "harmonic_wavenumbers_cm⁻¹": "82 85 115 122 150 256 333 386 394 546 684 3905", "atoms_Å": "Ti 0.000 0.000 0.000; Cl -1.893 0.925 -0.973; Cl 1.167 1.710 1.050; Cl -0.624 -1.569 1.568; O 1.062 -0.556 -1.396; H 1.361 0.053 -2.076"}}], "notes_on_the_results": {"doubts": ["ωB97M-V is 0.58 eV from CCSD(T) for e⁻ + TiCl3(OH) → TiCl3⁻ + OH (and over 0.35 eV for 2 more thresholds), so the main value is unsure.", "CCSD(T) is unsure, since its triples move it by 0.94 eV for e⁻ + TiCl3(OH) → TiCl3⁻ + OH (and over 0.6 eV for the adiabatic electron affinity, the anion's vertical detachment energy and 5 more thresholds).", "TiCl2(OH)⁻ keeps 1 imaginary mode, of up to 96i cm⁻¹, which pushing the atoms that way didn't remove."]}, "run_times": ["ωB97X-D3(BJ) relaxations of a neutral species, with its vibrations, and its single points in four functionals and with spin–orbit coupling, and its ions at that structure, its Hartree–Fock orbitals and its dipole in small fields, in PySCF, 5 runs (1 to 6 atoms): 20 to 1,483 s each on 4 vCPUs (AMD EPYC, Intel Xeon).", "CCSD(T) in a quadruple-zeta basis, in PySCF, 18 runs (4 to 6 atoms): 82 to 2,994 s each on 16 vCPUs (AMD EPYC, Intel Xeon).", "search over the ions' shapes, conformers and spins, with the learned potential OrbMol-v2, 3 runs (4 to 6 atoms): 20 to 32 s each on 4 vCPUs (AMD EPYC).", "ωB97X-D3(BJ) relaxations of a cation, with its vibrations, and its single points in four functionals and with spin–orbit coupling, in PySCF, 5 runs (1 to 6 atoms): 14 to 1,089 s each on 4 vCPUs (AMD EPYC).", "ωB97X-D3(BJ) relaxations of an anion, with its vibrations, and its single points in four functionals and with spin–orbit coupling, in PySCF, 5 runs (1 to 6 atoms): 13 to 1,183 s each on 4 vCPUs (AMD EPYC).", "CCSD(T) in a quadruple-zeta basis, in PySCF, 6 runs (1 to 2 atoms): 6 to 10 s each on 4 vCPUs (AMD EPYC)."]}